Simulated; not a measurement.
{"formula": "La2Rh3CuAl4", "space_group": "P-4m2", "property": "electric field gradients and quadrupole couplings", "method": {"name": "r²SCAN", "program": "dft", "known_error": "In our tests on 74 crystals, 83 quadrupole couplings of various elements lay typically 10% from the measured ones, and within 25% four times in five, though small ones can be far off."}, "notes": ["The gradients are for atoms at rest. Vzz is the tensor's principal value of largest size. A coupling is the size of eQVzz/h, for the isotope's tabulated quadrupole moment Q (Stone, IAEA, INDC(NDS)-0833, 2021). A site's number counts its element's sites in the structure's order."], "caution": "Some of these results are doubtful; see the notes after them.", "structure": {"cell": {"a": 4.289, "c": 10.253}, "sites": [["La", "2g", 0, 0.5, 0.2441], ["Rh", "1a", 0, 0, 0], ["Rh", "2g", 0, 0.5, 0.631], ["Cu", "1b", 0.5, 0.5, 0], ["Al", "1c", 0.5, 0.5, 0.5], ["Al", "1d", 0, 0, 0.5], ["Al", "2g", 0, 0.5, 0.8814]], "relaxed_in": "r²SCAN", "starting_structure": "a calculated one from the Alexandria database"}, "values": {"sites": {"La": {"Vzz_1e21_V_per_m2": 3.49, "asymmetry": 0.14, "isotope": "139La", "quadrupole_coupling_size_MHz": 17.4, "highest_NQR_line_MHz": 3.72}, "Rh1": {"Vzz_1e21_V_per_m2": 3.76, "asymmetry": 0.0}, "Rh2": {"Vzz_1e21_V_per_m2": -4.83, "asymmetry": 0.02}, "Cu": {"Vzz_1e21_V_per_m2": 3.03, "asymmetry": 0.0, "Vzz_axis": "along c", "isotope": "63Cu", "quadrupole_coupling_size_MHz": 16.1, "highest_NQR_line_MHz": 8.07}, "Al1": {"Vzz_1e21_V_per_m2": -0.14, "asymmetry": 0.0, "isotope": "27Al", "quadrupole_coupling_size_MHz": 0.492, "highest_NQR_line_MHz": 0.148}, "Al2": {"Vzz_1e21_V_per_m2": -0.31, "asymmetry": 0.0, "isotope": "27Al", "quadrupole_coupling_size_MHz": 1.09, "highest_NQR_line_MHz": 0.326}, "Al3": {"Vzz_1e21_V_per_m2": 1.0, "asymmetry": 0.34, "isotope": "27Al", "quadrupole_coupling_size_MHz": 3.54, "highest_NQR_line_MHz": 1.04}}}, "ground_state": {"method": "r²SCAN", "program": "dft", "energy_above_hull_meV_per_atom": 79, "magnetic_order": "none"}, "notes_on_the_results": {"notes": ["At Cu, a coarser mesh of k-points changes the gradient by 6%.", "By Löwdin's projections, Cu's d orbitals hold 9.70 electrons, and dxy + dx²−y² − (dxz + dyz)/2 − dz² is 0.00, with z along the axis of Vzz. These counts move charge from anions to cations, so they compare only between sites with like neighbours, and to about 0.03 electron. A positive imbalance makes Vzz more positive, but uneven p orbitals, which aren't counted, often outweigh it.", "At La, Rh1, Rh2, Al1, Al2 and Al3, a coarser mesh of k-points may change the gradient by up to a quarter, or by 0.04 × 10²¹ V/m² where it is small."]}, "run_times": {"this_property": ["r²SCAN single point with electric field gradients (10 atoms, 2,250 k-points): 25 s on 16 vCPUs (AMD EPYC).", "r²SCAN single point with electric field gradients (10 atoms, 968 k-points): 51 s on 4 vCPUs (AMD EPYC).", "r²SCAN single point (10 atoms, 486 k-points): 44 s on 4 vCPUs (AMD EPYC).", "Together these used 13 vCPU-minutes."]}}